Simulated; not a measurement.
{"formula": "SrAg7Al5", "space_group": "Imm2", "property": "electric field gradients and quadrupole couplings", "method": {"name": "r²SCAN", "program": "dft", "known_error": "In our tests on 74 crystals, 83 quadrupole couplings of various elements lay typically 10% from the measured ones, and within 25% four times in five, though small ones can be far off."}, "notes": ["The gradients are for atoms at rest. Vzz is the tensor's principal value of largest size. A coupling is the size of eQVzz/h, for the isotope's tabulated quadrupole moment Q (Stone, IAEA, INDC(NDS)-0833, 2021). A site's number counts its element's sites in the structure's order."], "caution": "Some of these results are doubtful; see the notes after them.", "structure": {"cell": {"a": 5.398, "b": 9.384, "c": 9.273}, "sites": [["Sr", "2a", 0, 0, 0], ["Ag", "2a", 0, 0, 0.3389], ["Ag", "2a", 0, 0, 0.6512], ["Ag", "2b", 0, 0.5, 0.2763], ["Ag", "4d", 0, 0.2873, 0.5075], ["Ag", "4d", 0, 0.3464, 0.9984], ["Al", "2b", 0, 0.5, 0.7315], ["Al", "8e", 0.2485, 0.2531, 0.2541]], "relaxed_in": "r²SCAN", "starting_structure": "a calculated one from the Alexandria database"}, "values": {"sites": {"Sr": {"Vzz_1e21_V_per_m2": 1.16, "asymmetry": 0.27, "isotope": "87Sr", "quadrupole_coupling_size_MHz": 8.58, "highest_NQR_line_MHz": 1.42}, "Ag1": {"Vzz_1e21_V_per_m2": 3.17, "asymmetry": 0.4}, "Ag2": {"Vzz_1e21_V_per_m2": 3.55, "asymmetry": 0.04}, "Ag3": {"Vzz_1e21_V_per_m2": -2.07, "asymmetry": 0.01}, "Ag4": {"Vzz_1e21_V_per_m2": 3.45, "asymmetry": 0.93}, "Ag5": {"Vzz_1e21_V_per_m2": -2.43, "asymmetry": 0.74}, "Al1": {"Vzz_1e21_V_per_m2": 0.68, "asymmetry": 0.23, "Vzz_axis": "along c", "isotope": "27Al", "quadrupole_coupling_size_MHz": 2.4, "highest_NQR_line_MHz": 0.712}, "Al2": {"Vzz_1e21_V_per_m2": 0.58, "asymmetry": 0.74, "Vzz_axis": "at 49° to its shortest bond (to Ag)", "isotope": "27Al", "quadrupole_coupling_size_MHz": 2.06, "highest_NQR_line_MHz": 0.569}}}, "ground_state": {"method": "r²SCAN", "program": "dft", "energy_above_hull_meV_per_atom": 5, "magnetic_order": "none"}, "notes_on_the_results": {"notes": ["At Al2, a coarser mesh of k-points changes the gradient by 8%.", "By Löwdin's projections, Al1's p orbital along the axis of Vzz holds 0.91 electrons, and the two across it 0.78 each on average; Al2's p orbital along the axis of Vzz holds 0.92 electrons, and the two across it 0.87 each on average. These counts move charge from anions to cations, so they compare only between sites with like neighbours, and to about 0.03 electron. In our tests an imbalance of under 0.2 electron followed the gradient poorly.", "At Sr, Ag1, Ag2, Ag3, Ag4 and Ag5, a coarser mesh of k-points may change the gradient by up to a quarter, or by 0.04 × 10²¹ V/m² where it is small.", "Where the asymmetry is near 1, Vzz's sign and axis say little."]}, "run_times": {"this_property": ["r²SCAN single point with electric field gradients, 2 runs (13 atoms): 12 s (384 k-points) and 24 s (864 k-points) on 16 vCPUs (AMD EPYC).", "r²SCAN single point (13 atoms, 384 k-points): 21 s on 16 vCPUs (AMD EPYC).", "Together these used 15 vCPU-minutes."]}}